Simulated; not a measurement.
{"formula": "CaCr4C4", "space_group": "I4/m", "property": "magnetic ordering temperature, exchange couplings and magnons", "method": {"name": "r²SCAN linear response, with a classical Monte Carlo", "program": "The DFT code and UppASD 6.0.2"}, "notes": ["The spins are turned slightly, with all the electrons free to relax, and the energy is mapped on E = −Σ J e·e over pairs of unit vectors, so a positive J favours parallel spins.", "The model leaves out anisotropy, which can hold a collinear order against a small gain.", "The Curie–Weiss temperature is much rougher than an ordering temperature, and can have the wrong sign where couplings compete.", "A coupling's neighbours are the number of such pairs that an atom of its first site has, on average.", "The remaining notes are on the crystal's structure and ground state.", "r²SCAN puts the magnetic metals Cr, Fe and Co too low in energy beside many of their compounds, so one that has been made can seem unstable, most of all where that element is among its competing phases.", "r²SCAN can give a metal moments that are too large, or that the real one lacks, and can choose the wrong order."], "caution": "Some of these results are doubtful; see the notes after them.", "structure": {"cell": {"a": 7.666, "c": 3.305}, "sites": [["Ca", "2a", 0, 0, 0], ["Cr", "8h", 0.1767, 0.3647, 0], ["C", "8h", 0.2465, 0.6007, 0]], "relaxed_in": "r²SCAN", "starting_structure": "a calculated one, made by putting other elements into a structure from the Materials Project or the Crystallography Open Database and relaxing it with the learned potential PET-OMat"}, "values": {"curie_temperature_K": null, "mean_field_temperature_K": null, "curie_weiss_temperature_K": 243, "model_keeps_the_order": false, "magnon_bandwidth_meV": null, "mean_spins_with_what_they_induce_μB": {"Cr": 0.75}, "chief_couplings": [{"pair": "Cr–Cr", "distance_Å": 2.66, "neighbours": 2, "J_meV": -16.6}, {"pair": "Cr–Cr", "distance_Å": 2.92, "neighbours": 4, "J_meV": 4.0}, {"pair": "Cr–Cr", "distance_Å": 3.3, "neighbours": 2, "J_meV": 20.2}, {"pair": "Cr–Cr", "distance_Å": 3.41, "neighbours": 1, "J_meV": -4.6}, {"pair": "Cr–Cr", "distance_Å": 3.8, "neighbours": 2, "J_meV": 9.0}, {"pair": "Cr–Cr", "distance_Å": 4.39, "neighbours": 2, "J_meV": 6.4}, {"pair": "Cr–Cr", "distance_Å": 4.75, "neighbours": 2, "J_meV": -3.3}]}, "ground_state": {"method": "r²SCAN", "program": "dft", "energy_above_hull_meV_per_atom": 11, "magnetic_order": "ferromagnetic"}, "notes_on_the_results": {"notes": ["In this calculation it is a metal.", "All of one atom's couplings add up to: Cr +62.8 meV. The model fades them out between 12 and 24 Å, and each sum is of the faded ones, though the chief couplings are given whole. Couplings that aren't listed change these sums markedly.", "Cooled in UppASD, the model ends in a spiral with a period of about 4.2 Å, 14 meV per spin below this order. That gain is 31.4% of the cooled state's energy. In that state the Cr–Cr pairs at 2.66 Å that are parallel in this order have a mean cosine of −0.88, and the Cr–Cr pairs at 2.92 Å that are parallel in this order have a mean cosine of −0.14.", "In a classical Monte Carlo (UppASD) the cooled state orders at 194 K, against 357 K in mean field. Since that state isn't the collinear order that was calculated, neither of its temperatures is given as a value. Couplings from small turns may not hold so far from the calculated order, so they suggest only that turning some spins would lower it. Moments this small change their size as they turn, which the model leaves out, so the temperatures may be wrong by a factor of two or more.", "The response is on a k-mesh of 1,029 points, with a smearing of 0.1 eV.", "A metal's distant couplings converge slowly. In our test on 142 metals of up to 16 atoms, by the force theorem, a k-mesh 1.5 times as fine, with the couplings faded out by 36 Å, changed the mean-field temperature by a median 1%. It changed those stiffnesses and magnon speeds that we would give as values by a median 3%, and one in ten by over 14%, and it reversed the order's stability against small turns in 9 of the metals."]}, "run_times": {"this_property": ["r²SCAN single point (9 atoms, 160 k-points, spin-polarised, light settings): 8 s on 4 vCPUs (AMD EPYC).", "r²SCAN single point with exchange couplings (9 atoms, 1,029 k-points, spin-polarised): 27 min on 4 vCPUs (Intel Xeon).", "UppASD, classical Heisenberg Monte Carlo temperature scan with the model's ground state (4 spins and 4,780 couplings per cell, supercells of some thousands of spins): 12 min on 4 vCPUs (AMD EPYC).", "Together these used 2.6 vCPU-hours."]}}